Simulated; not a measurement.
{"formula": "La3Au3Bi4", "space_group": "I-43d", "property": "point defect", "of": {"defect": "O on Bi's site"}, "method": {"name": "HSE06 supercell at one k-point, with the atoms held where r²SCAN+rVV10 left them after a search in PBEsol, and corrected for its size", "program": "VASP 6.6.1, with our DFT code for the band gap and the permittivities, our DFT code for the step to the valence-band top, and pydefect 0.10.1 for the correction", "known_error": "Twenty donors' levels were 0.13 eV from measured ones on average, but the eight deeper than 0.1 eV were 0.3 off and the worst 1.2. Any check of this hybrid's levels against measurement, here or in the notes, used r²SCAN's step from the supercell's highest filled level to the valence-band top. None was repeated with the hybrid's own step, which is used here. That step is calculated in our DFT code, and is taken to be the same in VASP."}, "notes": ["Charges from +1 to −3 were calculated, in a supercell of 60 atoms whose images lie 10.3 Å apart. There, at one mean-value k-point, away from Γ, VASP relaxed 21 defect structures with PBEsol, and then, with r²SCAN+rVV10, the best at each charge that the defect held. A relaxation stops, often at its first step in the second functional, once it is predicted to gain under 4 meV more in the first or 8 meV in the second, and that gain is counted. One that runs out of steps may have up to 50 meV left. The size correction (after Kumagai and Oba) uses a static permittivity of 34.", "Only the nearest neighbours are listed, so longer bonds may be left out.", "The remaining notes are on the crystal's structure and ground state.", "The ground state's band edges weren't searched for again with spin–orbit coupling, so its gap with that may be too wide. The ground state's two gaps alone don't show whether spin–orbit coupling has inverted the bands.", "Without spin–orbit coupling, the gap in r²SCAN+rVV10 of a compound of Pb, Bi or Po can be far wider than the real one, as it is in PbTe and Bi₂Te₃.", "With spin–orbit coupling a gap in r²SCAN+rVV10 is usually too narrow, unless the bands are inverted, so it needn't be nearer the real one than the gap without."], "caution": "Some of these results are doubtful; see the notes after them.", "values": {"host_band_gap_eV": 0.77, "stable_charges": [1, 0, -1, -2, -3], "transition_levels": [{"charges": "+1/0", "above_valence_band_eV": 0.37, "below_conduction_band_eV": 0.4}, {"charges": "0/-1", "above_valence_band_eV": 0.51, "below_conduction_band_eV": 0.27}, {"charges": "-1/-2", "above_valence_band_eV": 0.62, "below_conduction_band_eV": 0.16}, {"charges": "-2/-3", "above_valence_band_eV": 0.75, "below_conduction_band_eV": 0.03}]}, "structure": {"cell": {"a": 10.334}, "sites": [["La", "12a", 0.375, 0, 0.25], ["Au", "12b", 0.875, 0, 0.25], ["Bi", "16c", 0.0874, 0.0874, 0.0874]], "relaxed_in": "r²SCAN+rVV10", "starting_structure": "a calculated one from the Materials Project"}, "ground_state": {"method": "r²SCAN+rVV10", "program": "our DFT code", "energy_above_hull_meV_per_atom": 0, "magnetic_order": "none"}, "notes_on_the_results": {"notes": ["VASP then ran HSE06 on five of the defect's structures and on the perfect cell, with the atoms held. Those are the states that were stable in r²SCAN or might become so, and the hybrid hasn't tested any other charge. The valence-band top is the perfect cell's highest level, moved by HSE06's own step from its k-point to the true top, and the gap of 0.8 eV is HSE06's by our DFT code. These values leave out spin–orbit coupling, which narrows the ground state's gap by 0.20 eV. The step from the perfect cell's highest filled level to the valence-band top is 0.16 eV, by two HSE06 runs in our DFT code on r²SCAN+rVV10's structures: the perfect supercell at its one k-point, and the crystal's own cell on a k-mesh. Having only one k-point shifts that level, usually downwards through the exact exchange, and counting the step from it cancels that error.", "As the Fermi level rises through the gap, the defect's charge goes from +1 to 0, then −1, then −2, then −3. (+1/0) lies 0.37 eV above the valence-band top and 0.40 eV below the conduction-band bottom. (0/−1) lies 0.51 eV above the valence-band top and 0.27 eV below the conduction-band bottom. (−1/−2) lies 0.62 eV above the valence-band top and 0.16 eV below the conduction-band bottom. (−2/−3) lies 0.75 eV above the valence-band top and 0.03 eV below the conduction-band bottom.", "Counting from the valence-band top, the study from r²SCAN+rVV10's energies, in the same gap, has (+1/−1) at 0.40 eV; (−1/−2) at 0.59 eV; (−2/−3) at 0.71 eV.", "At a charge of +1, it has 3 La at 2.35 to 2.38 Å, where Bi had 3 Au at 2.91 Å and 6 La at 3.53 to 3.62 Å (of which 3 La are now 4.83 to 4.87 Å away and 3 Au are now 3.22 Å away), and lies 1.6 Å off the site. At a charge of 0, with one unpaired electron and 55% of the atoms' spin on one Au, three La, two Bi and one O, it has 3 La at 2.33 Å, where Bi had 3 Au at 2.91 Å and 6 La at 3.53 to 3.62 Å (of which 3 La are now 4.78 Å away and 3 Au are now 3.70 to 3.78 Å away), and lies 1.5 Å off the site. At a charge of −1, it has 3 La at 2.31 Å, where Bi had 3 Au at 2.91 Å and 6 La at 3.53 to 3.62 Å (of which 3 La are now 4.82 Å away and 3 Au are now 3.63 to 3.78 Å away), and lies 1.6 Å off the site. At a charge of −2, with one unpaired electron, it has 3 La at 2.29 to 2.35 Å, where Bi had 3 Au at 2.91 Å and 6 La at 3.53 to 3.62 Å (of which 3 La are now 4.76 to 4.80 Å away and 3 Au are now 3.60 to 3.77 Å away), and lies 1.6 Å off the site. At a charge of −3, it has 3 La at 2.30 Å, where Bi had 3 Au at 2.91 Å and 6 La at 3.53 to 3.62 Å (of which 3 La are now 4.72 to 4.84 Å away and 3 Au are now 3.59 to 3.75 Å away), and lies 1.6 Å off the site.", "Much of the conduction-band bottom lies on La, whose 4f levels r²SCAN+rVV10 misplaces, so the defect's levels are less sure than usual. That near the conduction-band bottom, and at so high a charge, (−1/−2) and (−2/−3) may not lie in the gap at all, given the error of the correction for the cell's size.", "In r²SCAN another spin lay about as low at a charge of −2 and −3. The hybrid wasn't run with that spin, so such a charge may be more stable than it seems here.", "The charges 0, −1 and −2 are stable by 0.07 eV at most, which is within this method's error, so they may not all be stable."]}, "run_times": {"this_property": ["Our DFT code, r²SCAN single point, 2 runs (20 atoms): 20 s (3×3×3 k-mesh) and 44 s (5×5×5 k-mesh) on 4 vCPUs (AMD EPYC).", "Our DFT code, r²SCAN single point with band energies, 2 runs (20 atoms, 4×4×4 k-mesh): 18 s (bands at 20 k-points) and 32 s (bands at 28 k-points) on 16 vCPUs (AMD EPYC).", "Our DFT code, r²SCAN single point with band energies (20 atoms, 4×4×4 k-mesh, bands at 12 k-points): 56 s on 4 vCPUs (AMD EPYC).", "Our DFT code, HSE06 single point with band energies (20 atoms, 3×3×3 k-mesh, bands at 3 k-points): 4.8 min on 16 vCPUs (AMD EPYC).", "Our DFT code, r²SCAN single point with band energies (20 atoms, 32 k-points, bands at 4 k-points): 32 s on 4 vCPUs (AMD EPYC).", "Our DFT code, r²SCAN DFPT Γ-point phonons, permittivity and Born charges with their ground state (20 atoms, 5×5×5 k-mesh, further k-points of its own for the field's response): 5.3 min on 16 vCPUs (AMD EPYC).", "pydefect, finite-size charge corrections, 29 runs: 2 to 4 s each on 4 vCPUs, summing to 70 s.", "Our DFT code, HSE06 single point of the perfect supercell for the step to the valence-band top (60 atoms, 1 k-point): 39 s on 16 vCPUs (Intel Xeon).", "Our DFT code, HSE06 single point with band edges for the step to the valence-band top (20 atoms, 64 k-points): 4.0 min on 16 vCPUs (Intel Xeon).", "Its runs, timed or not, include those on the perfect crystal, and the semilocal search for the defect's structures."]}}